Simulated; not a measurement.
{"formula": "Ba4NiO6", "space_group": "R-3c", "property": "dielectric response", "method": {"name": "r²SCAN+U (U = 2.4 eV on Ni) perturbation theory, at 0 K", "program": "dft", "known_error": "In our tests against measurements, in r²SCAN without a U, electronic permittivities over 5, in transition metals' compounds, were typically 16% too high (12 crystals), and static ones under 20 in those compounds were 13% off (10, mostly measured at room temperature)."}, "notes": ["In our tests on crystals that have gaps under 1.5 eV and no Pb or Bi, the electronic permittivity was up to 40% off.", "The indices and the reflectance, at normal incidence, hold well below the gap and above the vibrations, and the polarisability is by Clausius and Mossotti's relation. A single permittivity is a mean over directions, and the single index and the reflectance follow from the mean electronic permittivity. The principal indices are listed lowest first, and the birefringence is their spread.", "Tensors have x along a and y in the plane of a and b, and a Born tensor is that of the atom at its site's listed position, with a row for each direction of the field. An element's sites are numbered in the structure's order.", "The listed frequencies are harmonic, at Γ and transverse, with each degenerate set given once. Stability away from Γ wasn't calculated.", "The remaining notes are on the crystal's structure and ground state.", "In a compound of low-spin Fe, Co or Ni without moments, the gap in r²SCAN+U can be too wide as well as too narrow."], "caution": "Some of these results are doubtful; see the notes after them.", "values": {"static_permittivity": 19.7, "electronic_permittivity": 5.1, "ionic_permittivity": 14.6, "refractive_index": 2.26, "principal_refractive_indices": [2.25, 2.25, 2.276], "birefringence": 0.027, "reflectance_below_the_gap": 0.149, "electronic_polarisability_Å3_per_formula_unit": 25.6, "static_permittivity_tensor": [[19.3, 0, 0], [0, 19.3, 0], [0, 0, 20.5]], "electronic_permittivity_tensor": [[5.06, 0, 0], [0, 5.06, 0], [0, 0, 5.18]], "born_charges_e": [{"site": "Ba1", "mean": 2.84, "tensor": [[1.72, 0, 0], [0, 1.72, 0], [0, 0, 5.09]]}, {"site": "Ba2", "mean": 2.81, "tensor": [[2.51, 0, 0], [0, 3.57, 0.86], [0, 0.74, 2.37]]}, {"site": "Ni", "mean": 2.07, "tensor": [[2.0, 0.07, 0], [-0.07, 2.0, 0], [0, 0, 2.21]]}, {"site": "O", "mean": -2.23, "tensor": [[-1.9, 0.39, -0.28], [0.27, -2.38, 0.49], [-0.21, 0.44, -2.4]]}], "infrared_active_frequencies_cm-1": [80, 93, 102, 104, 124, 157, 176, 187, 297, 318, 334, 337, 339, 361, 414, 419, 464], "permittivity_that_each_adds": [0.18, 0.2, 0.85, 0.64, 0.05, 7.07, 0.16, 3.66, 0.0, 0.03, 0.3, 0.1, 0.0, 0.0, 0.5, 0.85, 0.01], "other_optical_frequencies_cm-1": [52, 80, 82, 82, 118, 121, 121, 143, 175, 201, 210, 226, 259, 279, 312, 352, 354, 373, 382, 384, 422, 450, 451, 476, 487], "highest_polar_longitudinal_frequency_cm-1": 505}, "structure": {"cell": {"a": 10.082, "c": 12.657}, "sites": [["Ba", "6a", 0, 0, 0.25], ["Ba", "18e", 0.3706, 0, 0.25], ["Ni", "6b", 0, 0, 0], ["O", "36f", 0.0187, 0.1688, 0.4105]], "relaxed_in": "r²SCAN+U (U = 2.4 eV on Ni)", "starting_structure": "a guess, made by putting other elements into another crystal's structure, and relaxing or resizing it with learned potentials"}, "ground_state": {"method": "r²SCAN+U", "program": "dft", "energy_above_hull_meV_per_atom": 57, "magnetic_order": "none"}, "notes_on_the_results": {"notes": ["The k-mesh may be coarse for the vibrations. It wasn't refined further, since a small error in their forces would change the static permittivity by under 4%.", "The least direct gap is only 1.38 eV in r²SCAN+U, whose gaps are usually too narrow, so the electronic permittivity and the figures that grow with it may be too large. In our tests r²SCAN's ε∞ was 7% above measurement in GaAs, but 29% in Cu₂O, whose band edge has d states.", "Of the 14.6 that the ions add to the mean permittivity, 7.07 comes from the vibration at 157 cm⁻¹ (kinetic energy 46% O, 32% Ba and 22% Ni) and 3.66 from that at 187 cm⁻¹ (50% O, 37% Ba and 13% Ni). The lowest vibration that adds 0.1 or more is at 80 cm⁻¹ (98% Ba), and adds 0.18. The polar vibrations' mean frequency, weighted by what each adds and taken over inverse squares, is 156 cm⁻¹.", "The lowest optical vibration's kinetic energy is 93% Ba, and the highest one's 83% O and 17% Ni.", "The structure's symmetry forbids piezoelectricity."]}, "run_times": {"this_property": ["r²SCAN+U DFPT Γ-point phonons, permittivity and Born charges with their ground state (22 atoms, 54 k-points, further k-points of its own for the field's response): 1.7 min on 16 vCPUs (AMD EPYC)."]}}